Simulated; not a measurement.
{"formula": "Nd2(HPO3)3·H2O", "space_group": "P2_1/c", "property": "Bader charges", "method": {"name": "r²SCAN, with Bader's analysis of the density", "program": "our DFT code", "known_error": "In our tests on ten compounds of lanthanides with 4f in the core, our DFT code's charge on the lanthanide was 0.03 to 0.08 e higher than VASP's, and no other element's differed by more."}, "notes": ["Sites are numbered by element in the order of the structure's list, and are given only where an element's atoms differ by 0.05 e or more.", "A Bader charge is not an oxidation state: in a salt it's usually smaller, and in an alloy it also counts how the atoms share the space.", "Our own script averages the atoms' charges, and gives any maximum of the density on a bond between two like atoms of a non-metal or metalloid to those atoms.", "The remaining notes are on the crystal's structure and ground state.", "Nd is calculated as trivalent, with its 4f electrons held in the core, so their moment and levels are left out. Its PAW file is pslibrary's, regenerated with an added f projector that was set by agreement with VASP.", "The gap in r²SCAN is usually too narrow, but the 4f levels that are left out, above all Pr's and Tb's, can really lie inside a wide gap, and make the real one narrower still."], "values": {"mean_charges_e": {"Nd": 2.37, "H": -0.1, "P": 3.67, "O": -1.53}, "charges_of_unlike_sites_e": {"H1": -0.58, "H2": 0.64, "H3": -0.59, "H4": 0.64, "H5": -0.6, "O1": -1.56, "O2": -1.56, "O3": -1.55, "O4": -1.56, "O5": -1.56, "O6": -1.55, "O7": -1.29, "O8": -1.55, "O9": -1.55, "O10": -1.55}, "mean_basin_volumes_Å3": {"Nd": 16.4, "H": 6.1, "P": 3.7, "O": 16.3}}, "structure": {"cell": {"a": 9.567, "b": 8.002, "c": 13.512, "beta": 113.47}, "sites": [["Nd", "4e", 0.0906, 0.212, 0.4623], ["Nd", "4e", 0.3162, 0.0799, 0.2675], ["H", "4e", 0.1461, 0.7441, 0.3335], ["H", "4e", 0.2787, 0.0726, 0.8307], ["H", "4e", 0.3055, 0.7291, 0.5207], ["H", "4e", 0.3614, 0.0319, 0.7517], ["H", "4e", 0.4981, 0.1079, 0.0208], ["P", "4e", 0.045, 0.6154, 0.3288], ["P", "4e", 0.2681, 0.6956, 0.1003], ["P", "4e", 0.4448, 0.2498, 0.0547], ["O", "4e", 0.0573, 0.17, 0.1142], ["O", "4e", 0.0614, 0.0876, 0.2903], ["O", "4e", 0.1395, 0.0381, 0.8805], ["O", "4e", 0.1438, 0.5634, 0.045], ["O", "4e", 0.1919, 0.6707, 0.6437], ["O", "4e", 0.3352, 0.1898, 0.1058], ["O", "4e", 0.3456, 0.118, 0.7979], ["O", "4e", 0.3424, 0.1543, 0.4528], ["O", "4e", 0.4129, 0.6184, 0.1815], ["O", "4e", 0.4171, 0.6584, 0.8696]], "relaxed_in": "r²SCAN", "starting_structure": "a measured one from the Crystallography Open Database"}, "ground_state": {"method": "r²SCAN", "program": "our DFT code", "energy_above_hull_meV_per_atom": 27, "magnetic_order_without_4f_moments": "none"}, "run_times": {"this_property": ["Our DFT code, r²SCAN single point with Bader charges (80 atoms, 40 k-points): 64 s on 16 vCPUs (AMD EPYC)."]}}